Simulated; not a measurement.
{"formula": "Ba2Ag(PO4)2", "space_group": "C2/m", "property": "band gap", "method": {"name": "HSE06, without phonons or spin–orbit coupling", "program": "dft", "known_error": "We have no test on such magnets, and in our tests on 44 magnetic insulators of 3d metals HSE06 missed the measured gap by 0.7 eV on average."}, "notes": ["Whether the gap is direct is judged in the zone of the magnetic cell, which is twice as large as the crystal's primitive cell and folds its bands.", "The remaining notes are on the crystal's structure and ground state.", "r²SCAN can choose the wrong magnetic order, or give one to a crystal that really has none."], "values": {"band_gap_eV": 2.21, "gap_type": "indirect", "least_direct_gap_eV": 2.29, "sizes_of_the_largest_moments_within_atomic_spheres_μB": {"Ag": 0.52}}, "structure": {"cell": {"a": 12.289, "b": 5.302, "c": 6.878, "beta": 104.54}, "sites": [["Ag", "2a", 0, 0, 0], ["Ba", "4i", 0.3281, 0, 0.2878], ["P", "4i", 0.3589, 0, 0.7936], ["O", "4i", 0.242, 0, 0.6457], ["O", "4i", 0.4514, 0, 0.6829], ["O", "8j", 0.1348, 0.2649, 0.067]], "relaxed_in": "r²SCAN", "starting_structure": "a calculated one, made by putting other elements into a structure from the Materials Project or the Crystallography Open Database and relaxing it with the learned potential PET-OMat"}, "ground_state": {"method": "r²SCAN", "program": "dft", "energy_above_hull_meV_per_atom": 0, "band_gap_eV": 0.82, "magnetic_order": "antiferromagnetic"}, "run_times": {"this_property": ["HSE06 single point with band energies (26 atoms, 18 k-points, bands at 6 k-points, spin-polarised): 62 s on 16 vCPUs (AMD EPYC)."]}}